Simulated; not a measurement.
{"formula": "HfZr3O8", "space_group": "I-42m", "property": "point defect", "of": {"defect": "Nd on Zr's site", "site": ["Zr", "2b", 0, 0, 0.5]}, "method": {"name": "r²SCAN supercell at one k-point, searched from several starting structures in PBEsol, corrected for its size, and set against HSE06's band edges, with the energies of the states that are stable or nearly so from a larger supercell of 144 atoms, with the 4f electrons of Nd held in the core, as many as Nd³⁺ has", "program": "VASP 6.6.1, with our DFT code for the band edges and the permittivity, and pydefect 0.10.1 for the correction", "known_error": "This sort of defect wasn't checked systematically, but donors' levels deeper than 0.1 eV were 0.4 eV from measured ones on average, and anion vacancies' 0.6 eV; any level at which the 4f shell of Nd gains or loses an electron is missing, and so is any charge that needs one; formation energies were 0.5 eV off for Schottky and Frenkel pairs, nearly all in halides, and a like calculation of neutral oxygen vacancies was 0.8 eV off; those tests had no larger supercell."}, "notes": ["The 4f electrons of Nd are held in the core, so any band edge, level or trapping that they would bring is left out.", "The remaining notes are on the crystal's structure and ground state.", "The gap in r²SCAN is typically 20 to 30% too narrow, by our tests."], "caution": "Some of these results are doubtful; see the notes after them.", "structure": {"cell": {"a": 5.084, "c": 10.444}, "sites": [["Hf", "2a", 0, 0, 0], ["Zr", "2b", 0, 0, 0.5], ["Zr", "4d", 0, 0.5, 0.25], ["O", "8i", 0.2487, 0.2487, 0.098], ["O", "8i", 0.2501, 0.2501, 0.8487]], "relaxed_in": "r²SCAN", "starting_structure": "an ordered model of a disordered alloy, made by putting other elements into a structure from the Materials Project or the Crystallography Open Database and relaxing it with the learned potential PET-OMat"}, "values": {"host_band_gap_eV": 5.83, "stable_charges": [1, -1], "transition_levels": [{"charges": "+1/-1", "above_valence_band_eV": 0.98, "below_conduction_band_eV": 4.85}], "formation_energy_with_fermi_level_at_valence_band_top_eV": {"+1": 1.04, "-1": 2.99}, "formation_energy_with_fermi_level_in_mid_gap_eV": 0.08, "growth_for_these_energies": {"favours_the_defect": "most", "chemical_potentials_from_elements_at_0_K_eV": {"Nd": -7.84, "Zr": -9.03}, "in_equilibrium_with": ["the phases into which the crystal would decompose, in its place", "O₂ gas at 1000 K and 1 bar", "solid ZrO₂ from the Materials Project", "solid Nd₂Hf₂O₇ from the Materials Project"]}}, "ground_state": {"method": "r²SCAN", "program": "our DFT code", "energy_above_hull_meV_per_atom": 32, "magnetic_order": "none"}, "notes_on_the_results": {"notes": ["Charges from +1 to −1 were calculated, in a supercell of 60 atoms whose images lie 9.6 Å apart. There, at one mean-value k-point, away from Γ, VASP relaxed 23 defect structures with PBEsol, and then, with r²SCAN, the best at each charge that the defect held. A relaxation stops, often at its first step in the second functional, once it is predicted to gain under 4 meV more in the first or 8 meV in the second, and that gain is counted. One that runs out of steps may have up to 50 meV left. The size correction (after Kumagai and Oba) uses a static permittivity of 18 to 86 by axis. Each of two sites of Zr had its own search through the charges. The numbers here are for the site Zr1, on which the defect costs least in r²SCAN, to within 0.05 eV, at a charge of +1.", "Aligned by the mean electrostatic potential, HSE06's valence-band top lies 0.71 eV below r²SCAN's, and its conduction-band bottom 0.41 eV above r²SCAN's, whose gap is 4.71 eV with the supercell's settings. These values leave out spin–orbit coupling, which hardly changes the ground state's gap. Unless it is said below, a deep level stays put while those edges move, so its depth changes by that edge's shift.", "With r²SCAN, VASP also relaxed the states that are stable or nearly so in a larger supercell, of 144 atoms whose images lie 12.0 Å apart, and corrected them likewise. That changed their energies by −0.27 eV at +1, −0.02 eV at 0 with the hole trapped and −0.02 eV at −1. The results include those changes, while the structures, the relaxation that follows a capture and any other state's energy are the first cell's. Counting from the valence-band top, the first cell alone gave (+1/−1) at 0.85 eV. A still larger cell might move (+1/−1) by up to as much again, either way.", "The level (+1/−1) takes more than one electron at once (negative U), and there the charge 0 lies 0.13 eV higher with its hole self-trapped (and its self-interaction taken out).", "At a charge of −1, it has 8 O at 2.31 to 2.45 Å, where Zr had 8 O at 2.08 to 2.39 Å. At a charge of +1, it has 8 O at 2.22 to 2.64 Å, where Zr had 8 O at 2.08 to 2.39 Å, and lies 0.3 Å off the site, and one O atom has moved 1.2 Å off its site.", "These energies put the crystal 32 meV per atom above its competing phases of other formulas, so it is taken as level with them, which narrows the chemical potentials' range or fixes them.", "The following capture's numbers are only for information, and aren't settled, since one of its two states is never stable. At a charge of 0 the defect can capture an electron from the conduction-band bottom, which frees 4.98 eV. The atoms then move, by 3.2 amu^½ Å in mass-weighted distance, and give 1.47 eV to phonons, so the emission peaks at 3.51 eV. Of that relaxation, 0.39 eV is the correction for the cell's size, mostly for the ions' polarisation beyond it. The motion and its forces are only those within the cell. By the forces that set off that motion, the phonons' mean energy is 56 meV, and so the Huang–Rhys factor is 26. That makes the band 0.67 eV wide at half its height in the cold, and 0.76 eV at 300 K. The two states' parabolas cross 2.1 eV up, which is the classical barrier to capture without light. Any error in HSE06's gap passes into these energies. This capture is at the level (0/−1), 0.84 eV above the valence-band top and 4.98 eV below the conduction-band bottom. That isn't among the levels above, since the state at a charge of 0 misses being stable by 0.13 eV where it comes nearest. In that state the hole traps itself. It is shared by two O, which close from 2.58 to 2.22 Å and hold 44% and 32% of its orbital.", "The levels on the other site are only for information, and are from r²SCAN's energies in the first supercell, counted from HSE06's valence-band top. On Zr2 it costs 0.15 eV more in mid-gap, and has (+1/0) unsettled at 0.82 eV; (0/−1) at 0.91 eV.", "With the Fermi level at the valence-band top, the formation energy is 2.15 eV at a charge of 0. By these runs that charge is never stable.", "O₂ is taken as no richer than at 1000 K and 1 bar, and all else is at 0 K. With the Fermi level less than 2.83 eV below the conduction-band bottom its energy is below zero, so it would form until it had pushed the Fermi level back.", "This Nd has no valence electron left to give once the defect's charge is −1, so at +1 the further holes are on the host's atoms, some of which may have formed a new bond. Only the nearest neighbours are listed, so longer bonds may be left out. An element's sites are numbered in the order in which the structure lists them. HSE06 often makes so wide a gap too narrow, by a few tenths of an eV or, in the widest, by over 2 eV, so levels may lie further from one edge or both than is given, and one just inside the true gap may be missed. The edges' error also passes into the formation energies of charged states, and of those with a shallow or localised carrier."]}, "run_times": {"this_property": ["Our DFT code, HSE06 single point with band energies (12 atoms, 75 k-points, bands at 7 k-points): 78 s on 16 vCPUs (AMD EPYC).", "Our DFT code, r²SCAN single point with band energies (12 atoms, 147 k-points, bands at 4 k-points): 10 s on 4 vCPUs (AMD EPYC).", "Our DFT code, r²SCAN DFPT Γ-point phonons, permittivity and Born charges with their ground state (12 atoms, 75 k-points, 75-point k-mesh for the density and further k-points of its own for the field's response): 21 s on 16 vCPUs (AMD EPYC).", "pydefect, finite-size charge corrections, 35 runs: 1 to 4 s each on 4 vCPUs (AMD EPYC), summing to 70 s.", "Its runs, timed or not, include those on the perfect crystal, and any on an element, but not those behind its hull of competing phases."]}}